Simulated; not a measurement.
{"formula": "SrZn(SeO4)2", "space_group": "R-3", "property": "orbital make-up of the electronic states", "method": {"name": "r²SCAN, with Löwdin's projections of the states", "program": "our DFT code", "known_error": "In our tests on 61 crystals, our DFT code and VASP agreed within 0.05 eV on a centre and 1 point on a share nine times in ten, but another choice of orbitals often changes a share by 10 to 60% of itself, and typically moves a centre by 0.1 eV, or by 0.3 for an early metal's d and 0.7 for a metal's p."}, "notes": ["Our DFT code projects the states on free atoms' orbitals, made orthogonal by Löwdin's method, and our own script averages over energy, so counts and shares are approximate.", "A shell's centre is the mean energy of the middle 80% of its filled states, over all its element's atoms, and its marks are the means around their 10% and 90% points. Its count includes its share of the bonds, so a formally empty shell has one too.", "What a shell has below the lowest energy that is counted, as in the 2s bands of N, O and F, is left out, so its count can be short.", "In our tests against measurement (in arXiv:1505.05245 and arXiv:2007.11150), r²SCAN put the d states of Zn and Cd 1.6 to 3.2 eV too high.", "Energies are from the valence-band top, and states are counted down to −12 eV, or −17 for Zn 3d. A shell may have gaps between its marks, so its centre is a mean and needn't be a level. Weight in a distant band can pull a mark far out, and the centre too.", "The shares of the highest filled and the lowest empty state are means over any states that are degenerate with them. Those within 0.3 eV can differ, since a flatter band nearby can outweigh that state.", "The empty d shell of Sr is projected on for the shares, and not for the counts.", "The d shell of Sr is wide enough to take in part of the neighbours' states, so its weight in the filled states can be too high.", "These states are calculated without spin–orbit coupling, which would split Se 4p.", "The remaining notes are on the crystal's structure and ground state.", "The gap in r²SCAN is typically 20 to 30% too narrow, by our tests."], "caution": "Some of these results are doubtful; see the notes after them.", "structure": {"cell": {"a": 4.951, "c": 21.732}, "sites": [["Sr", "3a", 0, 0, 0], ["Zn", "3b", 0, 0, 0.5], ["Se", "6c", 0, 0, 0.2451], ["O", "6c", 0, 0, 0.321], ["O", "18f", 0.0002, 0.3202, 0.2242]], "relaxed_in": "r²SCAN", "starting_structure": "a calculated one from the Alexandria database"}, "values": {"filled_shells": {"Zn 3d": {"electrons_per_atom": 9.9, "centre_eV": -3.48, "lower_mark_eV": -4.6, "upper_mark_eV": -1.5}, "Se 4p": {"electrons_per_atom": 1.4, "centre_eV": -5.27, "lower_mark_eV": -6.1, "upper_mark_eV": -2.8}, "O 2p": {"electrons_per_atom": 4.9, "centre_eV": -2.2, "lower_mark_eV": -6.0, "upper_mark_eV": -0.3}}, "shares_within_0.3_eV_of_the_valence_band_top_percent": {"O 2p": 89, "Zn 3d": 9, "Sr 4d": 1, "the rest": 1}, "shares_within_0.3_eV_of_the_conduction_band_bottom_percent": {"O 2p": 30, "Sr 4d": 1, "Se 4p": 1, "the rest": 68}, "shares_of_the_highest_filled_state_percent": {"O 2p": 84, "Zn 3d": 14, "the rest": 1}, "shares_of_the_lowest_empty_state_percent": {"O 2p": 27, "Sr 4d": 1, "Se 4p": 1, "the rest": 71}}, "ground_state": {"method": "r²SCAN", "program": "our DFT code", "energy_above_hull_meV_per_atom": 51, "magnetic_order": "none"}, "notes_on_the_results": {"notes": ["The rest of the states lies in shells that aren't named, such as most elements' outer s, or in no orbital, as between the atoms. At the conduction-band bottom it is so large that the named shells are a poor description. Most metals' empty p shells aren't projected on, so their neighbours' counts and shares take in part of that weight."]}, "run_times": {"this_property": ["Our DFT code, r²SCAN single point with density of states, 2 runs (12 atoms, 6×6×6 k-mesh, 13×13×13 k-mesh for the density of states): 20 to 21 s each on 16 vCPUs (AMD EPYC).", "Of these, the runs added for the analysis of the shells (methods run: r²SCAN) used 5.3 vCPU-minutes.", "Of these, the runs added for the analysis of the band edges (methods run: r²SCAN) used 5.6 vCPU-minutes.", "A calculation may also rest on runs that weren't added for it."]}}